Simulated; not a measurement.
{"material": "amorphous SiO₂/largely crystalline HfO₂ with an oxide layer of 50% Be and 50% Cs", "family": "dipole layers between amorphous silica and largely crystalline hafnia", "design": {"dopant": "Cs", "codopant": "Be", "share": 50}, "added_cations_1e14_per_cm2": {"Be": 3.63, "Cs": 3.63}, "method": "Learned potentials made this structure. NEP89 quenched the two films, and PET-MAD relaxed them, and then, with every mass set to 25 u, melted the middle of the stack at 5000 K, held it at 3200 K for 4.5 ps, cooled it to 1400 K in 9 ps and then to 100 K, and relaxed it. r²SCAN at 500 eV (PAW, Γ point, dipole correction) then relaxed it for up to 12 steps, towards 0.12 eV/Å. Atoms tagged 0 stayed where the potentials put them, and those tagged 2 moved as one body. The undoped stacks' and crystalline oxides' values were calculated beforehand in the DFT code, with the same PAW files. A threshold shift is the vacuum step of a blank, which is the same stack with a layer of HfO₂, less this stack's.", "check_against_measurements": "This method missed its check: for six elements, differences between mean shifts were 0.32 V off, where 0.25 was allowed and predicting no change gives 0.44. That supports a large change's direction, and not its size. The other quantities are unchecked. No measured shift was compared for Be. No measured shift was compared for Cs.", "limits": "There is no silicon channel, gate metal or fixed charge, and the layer was put at the interface by hand. The potentials have no explicit long-range electrostatics. PET-MAD's energies favour large dipoles more than r²SCAN's do, so it probably exaggerates differences between layers. The slab's free faces can set its gap. The melt's height is fixed by an assumed volume for each oxide, which the added thickness mostly repeats.", "note": "This is one small glass. Its step scatters from glass to glass by 0.6 to 1.2 V, depending on the layer, so only the mean of many is a prediction. A state's shares are as the DFT code divides it among the atoms, and another division would give other shares.", "zero_of_the_shifts": "The blank only adds HfO₂ to HfO₂, which should shift nothing, yet its vacuum step lies 0.26 ± 0.05 V from that of the stack with no layer, for an unknown cause. So the zero of these shifts is unsure by about that much, and those from the blank were mostly more negative than the measured ones.", "threshold_shift_of_all_cells_V": {"mean": -1.373, "standard_error": 0.101, "cells": 124, "mean_from_the_stack_with_no_layer": -1.105}, "r2SCAN": {"vacuum_step_hafnia_less_silica_eV": 0.487, "slab_gap_eV": 3.64, "highest_filled_state_shares": {"Si": 0.0, "O": 0.95, "Hf": 0.05, "Be": 0.01, "Cs": 0.0}, "lowest_empty_state_shares": {"Si": 0.31, "O": 0.67, "Hf": 0.0, "Be": 0.0, "Cs": 0.01}, "threshold_shift_V": -1.728, "largest_force_left_eV_per_angstrom": 0.08, "dopants": {"Be": {"effective_coordination_number": 2.98, "oxygen_bond_angstrom": 1.55, "share_of_its_oxygens_on_Si": 0.18, "share_of_its_oxygens_on_Hf": 0.82}, "Cs": {"effective_coordination_number": 7.78, "oxygen_bond_angstrom": 3.225, "share_of_its_oxygens_on_Si": 0.44, "share_of_its_oxygens_on_Hf": 0.63}}, "Si_O_Si_bridges": 46, "oxygens_on_one_Si": 4, "O_O_bonds": 0}, "structure_from_the_learned_potentials": {"cell_angstrom": [10.5, 10.5, 29.0], "elements": "Si Si O O O O Si Si O Si Si Si O O Si O O O O O Si Si Si O Si Si O O Si Si O Si O O O O O Si Si O O O O O O O O O O O Si O Si O O O Si O O O Si O O O O O O O O Si Si O O O O O Hf Hf Hf O O O Hf O O O O O Hf O Hf O Hf O O O O Hf O O Hf O Hf Hf Hf O O Hf Hf O Hf O O O O O Hf O O O O O Hf Hf Hf O Hf O Hf O O O O O O Hf O O O O O Hf O Hf Be Be O Cs Cs Be Cs O O Cs O O O Be", "tags": "11101110100010000010101010011111000100001110011001001010010111100110010111211111121212222121212112221222111211222212111221212112221111222222112111111111111111", "positions_angstrom": [[10.046, 8.508, 12.892], [8.164, 1.01, 9.149], [1.922, 5.758, 9.554], [2.651, 1.291, 7.176], [8.477, 8.716, 12.452], [5.891, 8.993, 11.886], [4.301, 8.553, 12.058], [8.625, 1.405, 6.067], [7.009, 6.652, 12.328], [2.862, 2.906, 7.107], [1.826, 6.92, 8.46], [10.411, 3.842, 6.017], [2.49, 5.786, 13.098], [6.499, 3.457, 7.34], [7.624, 4.631, 7.384], [4.256, 3.054, 6.185], [7.015, 5.874, 6.56], [8.949, 10.359, 5.644], [3.916, 8.708, 13.568], [7.37, 8.236, 5.518], [0.19, 0.406, 11.001], [3.783, 0.12, 7.214], [2.545, 4.307, 9.857], [3.461, 9.398, 6.183], [7.227, 8.086, 11.661], [7.291, 8.768, 8.725], [8.755, 1.414, 7.71], [7.473, 4.698, 14.039], [0.181, 3.346, 11.518], [7.865, 3.879, 10.202], [0.141, 1.767, 11.92], [3.809, 5.621, 12.175], [2.096, 7.242, 5.314], [6.136, 8.044, 7.835], [7.091, 1.838, 5.581], [5.045, 5.125, 13.107], [9.135, 4.276, 6.93], [0.604, 6.722, 5.801], [6.324, 7.329, 6.371], [3.176, 3.6, 8.565], [10.158, 8.74, 14.456], [0.304, 9.624, 11.979], [7.486, 2.331, 9.82], [7.843, 4.937, 8.948], [9.776, 2.42, 5.435], [7.539, 7.971, 10.091], [1.682, 8.337, 9.267], [1.421, 3.504, 6.6], [3.222, 7.095, 7.636], [9.36, 3.871, 10.787], [3.409, 7.758, 6.158], [8.639, 8.682, 7.766], [6.659, 5.143, 12.772], [4.869, 7.239, 5.649], [3.373, 9.477, 11.125], [10.0, 7.893, 5.536], [8.78, 8.806, 6.117], [1.477, 0.326, 10.004], [7.026, 10.352, 8.973], [6.858, 4.233, 11.425], [0.869, 5.773, 13.383], [4.173, 7.032, 11.488], [1.379, 3.393, 10.45], [5.224, 0.85, 6.989], [3.758, 9.966, 8.675], [0.119, 6.991, 12.585], [3.655, 4.49, 11.024], [0.204, 5.249, 5.18], [0.657, 6.54, 7.418], [2.561, 9.632, 9.739], [5.748, 2.313, 6.468], [9.327, 0.429, 10.117], [1.402, 7.396, 17.601], [5.972, 2.641, 20.352], [7.931, 2.469, 23.814], [6.832, 7.482, 18.143], [4.988, 4.27, 19.591], [2.1, 7.471, 19.429], [5.44, 7.654, 19.581], [0.416, 4.297, 12.807], [7.428, 0.417, 16.405], [2.681, 5.974, 23.808], [7.867, 10.068, 18.164], [10.372, 2.472, 23.757], [8.515, 5.461, 16.439], [7.933, 5.968, 23.809], [2.674, 9.473, 23.812], [10.326, 7.724, 21.8], [9.077, 7.721, 23.387], [3.095, 0.542, 19.372], [6.49, 9.469, 22.287], [1.046, 2.559, 20.085], [9.078, 0.718, 23.389], [1.285, 5.832, 20.203], [7.604, 4.215, 21.998], [3.767, 8.55, 18.87], [8.719, 3.601, 19.134], [3.824, 0.72, 23.387], [5.077, 0.719, 21.802], [7.606, 0.716, 22.001], [3.315, 9.92, 17.378], [5.077, 7.718, 21.8], [3.825, 7.722, 23.384], [3.827, 4.221, 23.389], [0.178, 9.91, 16.025], [6.279, 9.572, 19.913], [9.578, 6.081, 18.784], [1.241, 5.974, 22.281], [7.704, 5.594, 18.363], [7.055, 1.409, 18.682], [6.491, 5.968, 22.286], [7.605, 7.72, 21.999], [5.077, 4.219, 21.804], [10.328, 0.72, 21.801], [6.173, 4.34, 17.858], [10.374, 5.973, 23.754], [0.022, 6.052, 16.916], [1.314, 0.203, 17.599], [2.21, 9.906, 15.459], [2.355, 7.724, 21.993], [2.356, 0.723, 21.996], [1.217, 9.209, 20.129], [6.49, 2.466, 22.287], [5.931, 2.289, 16.904], [1.238, 9.473, 22.282], [0.795, 4.443, 17.644], [5.037, 0.998, 19.585], [10.369, 9.473, 23.757], [1.241, 2.472, 22.284], [2.68, 2.473, 23.813], [4.81, 2.496, 15.431], [4.146, 8.572, 16.173], [6.464, 5.835, 20.112], [9.38, 0.789, 18.96], [5.116, 9.469, 23.755], [9.078, 4.217, 23.385], [5.122, 2.469, 23.761], [5.123, 5.973, 23.76], [7.926, 9.469, 23.82], [2.356, 4.222, 21.998], [3.933, 6.099, 19.412], [0.073, 4.287, 19.562], [10.327, 4.218, 21.799], [0.981, 0.61, 19.498], [8.406, 2.077, 19.064], [7.959, 4.324, 15.45], [5.014, 0.412, 17.552], [5.644, 1.597, 12.834], [3.865, 5.656, 16.142], [3.36, 8.999, 14.942], [6.912, 8.149, 15.195], [9.331, 9.054, 17.259], [9.867, 1.069, 15.503], [1.828, 2.635, 15.287], [4.357, 2.749, 18.477], [0.656, 5.811, 14.97], [7.764, 2.875, 15.952], [8.453, 1.488, 15.87]]}, "structure_after_r2SCAN": {"cell_angstrom": [10.5, 10.5, 29.0], "elements": "Si Si O O O O Si Si O Si Si Si O O Si O O O O O Si Si Si O Si Si O O Si Si O Si O O O O O Si Si O O O O O O O O O O O Si O Si O O O Si O O O Si O O O O O O O O Si Si O O O O O Hf Hf Hf O O O Hf O O O O O Hf O Hf O Hf O O O O Hf O O Hf O Hf Hf Hf O O Hf Hf O Hf O O O O O Hf O O O O O Hf Hf Hf O Hf O Hf O O O O O O Hf O O O O O Hf O Hf Be Be O Cs Cs Be Cs O O Cs O O O Be", "tags": "11101110100010000010101010011111000100001110011001001010010111100110010111211111121212222121212112221222111211222212111221212112221111222222112111111111111111", "positions_angstrom": [[10.08, 8.444, 12.879], [8.178, 0.994, 9.155], [1.927, 5.743, 9.536], [2.651, 1.291, 7.176], [8.512, 8.655, 12.433], [5.906, 8.941, 11.921], [4.313, 8.502, 12.075], [8.625, 1.405, 6.067], [7.035, 6.597, 12.289], [2.862, 2.906, 7.107], [1.826, 6.92, 8.46], [10.411, 3.842, 6.017], [2.51, 5.722, 13.101], [6.499, 3.457, 7.34], [7.624, 4.631, 7.384], [4.256, 3.054, 6.185], [7.015, 5.874, 6.56], [8.949, 10.359, 5.644], [3.876, 8.637, 13.569], [7.37, 8.236, 5.518], [0.199, 0.365, 10.999], [3.783, 0.12, 7.214], [2.545, 4.295, 9.867], [3.461, 9.398, 6.183], [7.243, 8.045, 11.665], [7.291, 8.768, 8.725], [8.755, 1.414, 7.71], [7.511, 4.654, 14.012], [0.188, 3.312, 11.517], [7.881, 3.865, 10.2], [0.125, 1.731, 11.898], [3.829, 5.579, 12.184], [2.096, 7.242, 5.314], [6.136, 8.044, 7.835], [7.091, 1.838, 5.581], [5.071, 5.085, 13.105], [9.135, 4.276, 6.93], [0.604, 6.722, 5.801], [6.324, 7.329, 6.371], [3.176, 3.6, 8.565], [10.199, 8.681, 14.436], [0.318, 9.569, 11.949], [7.512, 2.322, 9.801], [7.843, 4.937, 8.948], [9.776, 2.42, 5.435], [7.531, 7.966, 10.082], [1.683, 8.335, 9.255], [1.421, 3.504, 6.6], [3.222, 7.095, 7.636], [9.38, 3.854, 10.766], [3.409, 7.758, 6.158], [8.639, 8.682, 7.766], [6.682, 5.101, 12.761], [4.869, 7.239, 5.649], [3.41, 9.428, 11.113], [10.0, 7.893, 5.536], [8.78, 8.806, 6.117], [1.505, 0.312, 10.022], [7.026, 10.352, 8.973], [6.862, 4.192, 11.41], [0.888, 5.72, 13.392], [4.187, 6.987, 11.486], [1.382, 3.365, 10.437], [5.224, 0.85, 6.989], [3.758, 9.966, 8.675], [0.162, 6.935, 12.562], [3.666, 4.465, 11.015], [0.204, 5.249, 5.18], [0.657, 6.54, 7.418], [2.578, 9.614, 9.754], [5.748, 2.313, 6.468], [9.349, 0.383, 10.086], [1.376, 7.355, 17.605], [5.948, 2.577, 20.325], [7.914, 2.412, 23.792], [6.776, 7.388, 18.1], [4.974, 4.216, 19.583], [2.094, 7.423, 19.433], [5.42, 7.594, 19.555], [0.432, 4.249, 12.805], [7.375, 0.384, 16.362], [2.664, 5.917, 23.785], [7.836, 10.045, 18.143], [10.356, 2.415, 23.735], [8.504, 5.413, 16.42], [7.916, 5.911, 23.787], [2.657, 9.416, 23.789], [10.309, 7.668, 21.778], [9.06, 7.664, 23.364], [3.064, 0.509, 19.326], [6.473, 9.412, 22.264], [1.026, 2.513, 20.062], [9.061, 0.661, 23.367], [1.261, 5.782, 20.178], [7.587, 4.159, 21.975], [3.753, 8.514, 18.874], [8.697, 3.55, 19.114], [3.808, 0.663, 23.365], [5.06, 0.662, 21.78], [7.589, 0.66, 21.978], [3.28, 9.872, 17.366], [5.06, 7.661, 21.778], [3.808, 7.665, 23.362], [3.81, 4.164, 23.366], [0.149, 9.876, 16.012], [6.274, 9.521, 19.86], [9.553, 6.025, 18.767], [1.224, 5.917, 22.258], [7.68, 5.523, 18.348], [7.025, 1.381, 18.638], [6.474, 5.911, 22.263], [7.588, 7.663, 21.976], [5.06, 4.162, 21.782], [10.311, 0.663, 21.779], [6.154, 4.281, 17.823], [10.356, 5.916, 23.732], [0.007, 6.001, 16.927], [1.26, 0.138, 17.589], [2.199, 9.879, 15.435], [2.338, 7.668, 21.97], [2.339, 0.666, 21.973], [1.217, 9.164, 20.112], [6.473, 2.409, 22.265], [5.903, 2.262, 16.886], [1.221, 9.417, 22.259], [0.783, 4.392, 17.635], [5.012, 0.944, 19.568], [10.352, 9.417, 23.734], [1.224, 2.416, 22.261], [2.662, 2.416, 23.79], [4.789, 2.539, 15.412], [4.132, 8.516, 16.175], [6.453, 5.77, 20.089], [9.35, 0.75, 18.927], [5.098, 9.412, 23.732], [9.061, 4.161, 23.362], [5.104, 2.412, 23.738], [5.106, 5.916, 23.738], [7.909, 9.412, 23.797], [2.338, 4.165, 21.975], [3.918, 6.052, 19.4], [0.053, 4.234, 19.559], [10.31, 4.162, 21.776], [0.967, 0.563, 19.493], [8.381, 2.033, 19.029], [7.964, 4.282, 15.442], [4.966, 0.386, 17.506], [5.709, 1.532, 13.0], [3.871, 5.626, 16.137], [3.345, 8.958, 14.953], [6.908, 8.089, 15.202], [9.272, 9.012, 17.196], [9.825, 1.016, 15.459], [1.828, 2.598, 15.383], [4.335, 2.708, 18.468], [0.659, 5.76, 14.97], [7.751, 2.836, 15.923], [8.412, 1.439, 15.843]]}, "run_times": ["melt and quench of 2 cells with the learned potential PET-MAD, 64 runs (158 atoms): 2,095 to 4,221 s each on 4 vCPUs (AMD EPYC, Intel Xeon).", "r²SCAN relaxation, 125 runs (158 atoms): 93 to 1,151 s each on 16 vCPUs (AMD EPYC, Intel Xeon).", "HSE06 single point, 4 runs (158 atoms): 336 to 896 s each on 16 vCPUs (AMD EPYC, Intel Xeon)."]}